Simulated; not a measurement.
{"material": "amorphous SiO₂/largely crystalline HfO₂ with an oxide layer of Ce", "family": "dipole layers between amorphous silica and largely crystalline hafnia", "design": {"dopant": "Ce", "codopant": null, "share": 50}, "added_cations_1e14_per_cm2": {"Ce": 7.26}, "method": "Learned potentials made this structure. NEP89 quenched the two films, and PET-MAD relaxed them, and then, with every mass set to 25 u, melted the middle of the stack at 5000 K, held it at 3200 K for 4.5 ps, cooled it to 1400 K in 9 ps and then to 100 K, and relaxed it. r²SCAN at 500 eV (PAW, Γ point, dipole correction) then relaxed it for up to 12 steps, towards 0.12 eV/Å. Atoms tagged 0 stayed where the potentials put them, and those tagged 2 moved as one body. The undoped stacks' and crystalline oxides' values were calculated beforehand in the DFT code, with the same PAW files. A threshold shift is the vacuum step of a blank, which is the same stack with a layer of HfO₂, less this stack's.", "check_against_measurements": "This method missed its check: for six elements, differences between mean shifts were 0.32 V off, where 0.25 was allowed and predicting no change gives 0.44. That supports a large change's direction, and not its size. The other quantities are unchecked. No measured shift was compared for Ce.", "limits": "There is no silicon channel, gate metal or fixed charge, and the layer was put at the interface by hand. The potentials have no explicit long-range electrostatics. PET-MAD's energies favour large dipoles more than r²SCAN's do, so it probably exaggerates differences between layers. The slab's free faces can set its gap. The melt's height is fixed by an assumed volume for each oxide, which the added thickness mostly repeats.", "note": "This is one small glass. Its step scatters from glass to glass by 0.6 to 1.2 V, depending on the layer, so only the mean of many is a prediction. A state's shares are as the DFT code divides it among the atoms, and another division would give other shares.", "zero_of_the_shifts": "The blank only adds HfO₂ to HfO₂, which should shift nothing, yet its vacuum step lies 0.26 ± 0.05 V from that of the stack with no layer, for an unknown cause. So the zero of these shifts is unsure by about that much, and those from the blank were mostly more negative than the measured ones.", "threshold_shift_of_all_cells_V": {"mean": -0.481, "standard_error": 0.057, "cells": 124, "mean_from_the_stack_with_no_layer": -0.22}, "r2SCAN": {"vacuum_step_hafnia_less_silica_eV": -2.054, "slab_gap_eV": 1.255, "highest_filled_state_shares": {"O": 0.93, "Si": 0.02, "Hf": 0.0, "Ce": 0.05}, "lowest_empty_state_shares": {"O": 0.05, "Si": 0.0, "Hf": 0.0, "Ce": 0.95}, "threshold_shift_V": 1.306, "largest_force_left_eV_per_angstrom": 0.258, "dopants": {"Ce": {"effective_coordination_number": 5.01, "oxygen_bond_angstrom": 2.233, "share_of_its_oxygens_on_Si": 0.48, "share_of_its_oxygens_on_Hf": 0.55}}, "Si_O_Si_bridges": 39, "oxygens_on_one_Si": 18, "O_O_bonds": 0}, "structure_from_the_learned_potentials": {"cell_angstrom": [10.5, 10.5, 29.0], "elements": "O Si Si O Si Si O O O O O O O O Si Si O Si O O Si O Si O O O O O O O O O Si Si Si Si O Si O O O O O O O O O Si Si Si O O Si O Si Si Si O O Si O Si O O O O O O O O Si O O O O Hf O Hf Hf O O Hf O O Hf O O O O O O O O O Hf O O O O Hf Hf O Hf Hf Hf O O Hf O Hf O O Hf Hf Hf O Hf O Hf Hf O Hf O O O O O O O O O O O O Hf O O Hf O O Hf Hf O O O Ce O O Ce O O O Ce O O O Ce O O Ce O O Ce O O Ce O Ce", "tags": "001111010100100111101010100001111000001110011111100001000101111000001001212112212111211222221112121212211222212222211212111111122121111222211212111111111111111111111111", "positions_angstrom": [[3.792, 8.636, 7.485], [7.759, 6.128, 5.752], [9.748, 1.112, 9.224], [5.327, 9.438, 12.104], [10.432, 8.8, 8.726], [1.619, 10.332, 10.543], [2.529, 9.743, 5.556], [4.256, 4.914, 9.669], [0.84, 8.974, 7.359], [9.701, 7.383, 8.779], [9.82, 1.981, 7.887], [0.315, 0.647, 5.867], [0.876, 8.939, 10.085], [5.934, 2.507, 5.461], [5.158, 8.145, 8.226], [8.316, 0.505, 13.166], [9.842, 0.534, 12.545], [3.191, 1.208, 8.87], [3.171, 2.565, 9.797], [5.305, 6.587, 7.844], [0.687, 10.347, 13.154], [7.894, 6.068, 7.363], [4.483, 3.504, 13.576], [7.062, 10.428, 5.416], [5.912, 2.762, 9.869], [6.581, 5.103, 5.304], [7.075, 1.338, 7.613], [5.059, 8.904, 5.178], [7.426, 7.683, 5.343], [5.145, 8.356, 9.791], [5.89, 9.912, 14.607], [4.209, 10.314, 16.451], [9.782, 6.056, 15.812], [0.003, 4.905, 5.89], [1.467, 10.311, 6.64], [2.9, 5.617, 5.685], [6.392, 8.9, 7.483], [5.436, 4.038, 5.769], [7.396, 1.577, 12.387], [3.533, 8.708, 14.029], [8.712, 1.934, 10.126], [0.161, 3.307, 5.737], [8.515, 2.015, 5.564], [9.906, 7.079, 14.574], [0.996, 0.566, 14.562], [0.684, 1.045, 9.987], [5.766, 7.397, 13.786], [6.144, 9.252, 10.725], [6.083, 1.388, 8.91], [7.073, 1.446, 5.995], [10.377, 5.223, 7.489], [4.625, 1.343, 8.193], [3.629, 8.592, 5.849], [8.796, 5.052, 9.719], [6.535, 8.962, 5.844], [9.963, 1.967, 6.267], [4.356, 5.309, 8.108], [4.532, 3.609, 11.933], [9.2, 5.596, 5.169], [4.445, 3.436, 10.34], [3.079, 10.443, 9.868], [5.121, 8.871, 13.615], [9.397, 10.061, 8.821], [1.372, 5.433, 5.217], [4.016, 4.548, 5.098], [2.956, 5.472, 7.31], [5.168, 4.098, 7.384], [2.117, 0.875, 7.714], [2.472, 4.151, 18.201], [3.246, 7.139, 5.277], [9.157, 5.873, 8.342], [8.338, 1.01, 14.722], [4.267, 7.464, 23.902], [0.786, 3.879, 20.218], [0.77, 10.278, 23.858], [5.996, 10.425, 19.721], [1.503, 8.57, 16.094], [0.769, 3.658, 22.368], [4.27, 8.91, 22.38], [7.617, 2.659, 16.419], [6.021, 5.073, 21.886], [2.378, 5.34, 19.792], [1.054, 2.682, 16.407], [9.533, 6.742, 17.282], [4.268, 3.657, 22.37], [0.71, 1.14, 19.989], [4.333, 1.304, 20.016], [6.021, 10.323, 21.896], [0.768, 5.023, 23.842], [7.766, 10.277, 23.857], [7.771, 5.024, 23.843], [2.519, 5.072, 21.887], [9.516, 3.916, 18.221], [3.373, 6.26, 16.07], [2.592, 0.113, 19.836], [7.766, 2.22, 23.898], [0.58, 6.376, 19.751], [7.766, 7.464, 23.901], [7.802, 3.901, 20.244], [6.018, 6.32, 23.472], [2.591, 4.349, 16.074], [4.267, 2.218, 23.901], [0.769, 8.911, 22.383], [0.68, 2.579, 18.524], [7.748, 2.591, 18.443], [2.519, 2.543, 22.085], [9.519, 7.797, 22.091], [7.769, 8.911, 22.381], [9.517, 10.323, 21.901], [6.156, 5.261, 19.788], [6.018, 7.796, 22.09], [2.518, 10.324, 21.898], [9.518, 6.318, 23.473], [9.517, 1.076, 23.482], [2.518, 6.319, 23.472], [4.28, 9.253, 20.216], [9.504, 5.16, 19.763], [0.769, 2.22, 23.897], [9.42, 10.498, 19.752], [6.018, 1.072, 23.479], [0.754, 9.154, 20.222], [6.82, 5.961, 14.611], [2.455, 9.521, 18.16], [5.96, 1.425, 18.084], [4.243, 4.249, 20.164], [6.064, 3.948, 18.339], [7.716, 1.165, 19.923], [9.518, 2.544, 22.087], [4.273, 10.276, 23.854], [3.972, 2.77, 16.514], [4.27, 5.023, 23.843], [9.338, 3.384, 13.18], [3.087, 4.122, 14.144], [2.515, 1.577, 18.327], [7.645, 7.802, 18.075], [9.519, 5.072, 21.885], [6.017, 2.544, 22.086], [7.767, 3.659, 22.368], [2.519, 7.798, 22.09], [7.943, 6.383, 19.527], [4.337, 2.728, 18.527], [2.518, 1.074, 23.48], [7.696, 9.145, 20.257], [0.769, 7.464, 23.902], [5.58, 6.847, 18.79], [2.431, 0.613, 16.17], [9.313, 9.116, 18.242], [1.883, 0.103, 12.096], [8.906, 7.737, 12.38], [8.592, 5.002, 15.476], [9.521, 1.406, 18.138], [7.545, 8.457, 10.874], [8.177, 3.455, 11.431], [7.922, 5.976, 12.881], [5.736, 4.369, 14.196], [4.689, 1.966, 14.046], [1.873, 7.416, 14.532], [6.858, 7.037, 16.4], [8.063, 9.395, 13.257], [0.789, 8.057, 18.274], [0.556, 8.723, 13.117], [2.847, 6.945, 18.747], [5.955, 1.218, 15.608], [6.212, 9.257, 18.028], [6.334, 0.166, 9.921], [4.324, 7.999, 17.479], [0.777, 5.35, 15.797], [9.443, 2.832, 15.243]]}, "structure_after_r2SCAN": {"cell_angstrom": [10.5, 10.5, 29.0], "elements": "O Si Si O Si Si O O O O O O O O Si Si O Si O O Si O Si O O O O O O O O O Si Si Si Si O Si O O O O O O O O O Si Si Si O O Si O Si Si Si O O Si O Si O O O O O O O O Si O O O O Hf O Hf Hf O O Hf O O Hf O O O O O O O O O Hf O O O O Hf Hf O Hf Hf Hf O O Hf O Hf O O Hf Hf Hf O Hf O Hf Hf O Hf O O O O O O O O O O O O Hf O O Hf O O Hf Hf O O O Ce O O Ce O O O Ce O O O Ce O O Ce O O Ce O O Ce O Ce", "tags": "001111010100100111101010100001111000001110011111100001000101111000001001212112212111211222221112121212211222212222211212111111122121111222211212111111111111111111111111", "positions_angstrom": [[3.792, 8.636, 7.485], [7.759, 6.128, 5.752], [9.696, 1.122, 9.23], [5.175, 9.528, 12.046], [10.434, 8.801, 8.723], [1.572, 10.366, 10.557], [2.529, 9.743, 5.556], [4.258, 4.948, 9.679], [0.84, 8.974, 7.359], [9.7, 7.38, 8.791], [9.82, 1.981, 7.887], [0.315, 0.647, 5.867], [0.905, 8.96, 10.054], [5.934, 2.507, 5.461], [5.158, 8.145, 8.226], [8.102, 0.631, 13.049], [9.645, 0.644, 12.488], [3.181, 1.234, 8.862], [3.13, 2.624, 9.724], [5.305, 6.587, 7.844], [0.406, 10.344, 13.1], [7.894, 6.068, 7.363], [4.207, 3.489, 13.536], [7.062, 10.428, 5.416], [5.872, 2.793, 9.86], [6.581, 5.103, 5.304], [7.075, 1.338, 7.613], [5.059, 8.904, 5.178], [7.426, 7.683, 5.343], [4.975, 8.424, 9.767], [5.694, 9.698, 14.658], [3.828, 10.425, 16.191], [9.431, 6.181, 15.736], [0.003, 4.905, 5.89], [1.467, 10.311, 6.64], [2.9, 5.617, 5.685], [6.392, 8.9, 7.483], [5.436, 4.038, 5.769], [7.229, 1.834, 12.417], [3.574, 8.306, 13.852], [8.62, 1.928, 10.107], [0.161, 3.307, 5.737], [8.515, 2.015, 5.564], [9.259, 7.296, 14.59], [0.673, 0.469, 14.562], [0.623, 1.074, 10.02], [6.067, 7.435, 13.382], [6.0, 9.294, 10.672], [6.079, 1.42, 8.904], [7.073, 1.446, 5.995], [10.377, 5.223, 7.489], [4.625, 1.343, 8.193], [3.629, 8.592, 5.849], [8.783, 5.06, 9.71], [6.535, 8.962, 5.844], [9.963, 1.967, 6.267], [4.356, 5.309, 8.108], [4.406, 3.582, 11.911], [9.2, 5.596, 5.169], [4.398, 3.454, 10.314], [3.053, 10.546, 9.953], [5.106, 8.764, 13.474], [9.384, 10.055, 8.84], [1.372, 5.433, 5.217], [4.016, 4.548, 5.098], [2.956, 5.472, 7.31], [5.168, 4.098, 7.384], [2.117, 0.875, 7.714], [2.006, 4.464, 17.967], [3.246, 7.139, 5.277], [9.157, 5.873, 8.342], [8.076, 0.938, 14.66], [3.822, 7.818, 23.636], [0.354, 4.236, 19.958], [0.324, 10.632, 23.592], [5.564, 10.714, 19.459], [1.462, 8.451, 15.916], [0.324, 4.012, 22.102], [3.824, 9.264, 22.114], [7.195, 2.746, 16.2], [5.576, 5.427, 21.62], [1.946, 5.676, 19.539], [0.704, 2.9, 16.198], [9.227, 6.776, 17.261], [3.823, 4.011, 22.104], [0.262, 1.474, 19.791], [3.916, 1.632, 19.835], [5.576, 10.677, 21.63], [0.323, 5.378, 23.577], [7.322, 10.631, 23.591], [7.326, 5.378, 23.577], [2.074, 5.426, 21.621], [9.096, 4.149, 17.999], [3.146, 6.323, 15.824], [2.16, 0.422, 19.589], [7.321, 2.574, 23.632], [0.191, 6.733, 19.565], [7.321, 7.818, 23.635], [7.377, 4.258, 19.969], [5.573, 6.674, 23.207], [2.244, 4.522, 15.862], [3.822, 2.572, 23.635], [0.324, 9.265, 22.117], [0.266, 2.879, 18.353], [7.334, 2.898, 18.224], [2.074, 2.897, 21.819], [9.074, 8.151, 21.825], [7.324, 9.265, 22.116], [9.072, 10.678, 21.635], [5.731, 5.6, 19.52], [5.573, 8.151, 21.824], [2.073, 10.678, 21.632], [9.073, 6.672, 23.207], [9.072, 1.43, 23.216], [2.073, 6.673, 23.207], [3.829, 9.587, 19.926], [9.088, 5.534, 19.441], [0.324, 2.574, 23.631], [8.995, 10.777, 19.47], [5.573, 1.426, 23.214], [0.319, 9.488, 19.942], [6.635, 5.878, 14.524], [1.914, 9.94, 17.833], [5.513, 1.703, 17.902], [3.817, 4.594, 19.9], [5.66, 4.253, 18.081], [7.314, 1.482, 19.669], [9.073, 2.899, 21.821], [3.828, 10.63, 23.588], [3.548, 2.994, 16.368], [3.825, 5.377, 23.577], [9.371, 3.416, 13.193], [2.738, 4.078, 13.963], [2.119, 1.924, 18.176], [7.188, 8.084, 17.819], [9.074, 5.426, 21.619], [5.572, 2.898, 21.82], [7.322, 4.013, 22.102], [2.074, 8.152, 21.824], [7.49, 6.73, 19.321], [3.942, 3.038, 18.37], [2.073, 1.428, 23.214], [7.253, 9.474, 19.978], [0.324, 7.818, 23.636], [5.159, 7.184, 18.484], [2.17, 1.036, 16.001], [8.888, 9.35, 17.956], [1.703, 0.052, 12.151], [8.427, 7.69, 12.392], [8.326, 5.025, 15.425], [9.138, 1.66, 17.86], [7.308, 8.332, 10.741], [8.136, 3.583, 11.358], [7.741, 5.624, 12.734], [5.349, 4.453, 14.218], [4.403, 1.964, 14.069], [1.625, 7.439, 14.246], [6.534, 7.127, 16.182], [7.733, 9.577, 12.929], [0.396, 8.35, 18.011], [0.21, 8.721, 13.035], [2.425, 7.263, 18.433], [5.775, 1.103, 15.546], [5.841, 9.585, 17.694], [6.321, 0.2, 9.929], [3.872, 8.204, 17.031], [0.471, 5.612, 15.528], [9.148, 2.827, 15.124]]}, "run_times": ["melt and quench of 2 cells with the learned potential PET-MAD, 64 runs (168 atoms): 2,114 to 5,692 s each on 4 vCPUs (AMD EPYC, Intel Xeon).", "r²SCAN relaxation, 128 runs (168 atoms): 595 to 18,327 s each on 16 vCPUs (AMD EPYC, Intel Xeon).", "HSE06 single point, 4 runs (168 atoms): 548 to 1,435 s each on 16 vCPUs (AMD EPYC, Intel Xeon)."]}